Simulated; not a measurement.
{"property": "formation energy and charge levels of a defect in a 2D semiconductor or insulator", "host": "monolayer MoTe₂ (2H)", "formula": "MoTe2", "defect": "Mn on a site of Mo", "symbol": "Mn_Mo", "series": ["Atoms on a site of Mo, in monolayer MoTe₂, with what is put in changing", "Monolayers with Mn on the site of a cation, with the host changing"], "method": "Plane-wave PAW DFT in our DFT code, on a free-standing monolayer that repeats only in its plane, with no symmetry and no vibrations. r²SCAN+rVV10 made 83 rough relaxations in a cell of 36 sites at one k-point, from different sites, remade bonds, random moves and net spins, and from the lowest neutral shapes among 120 relaxations in the learned potential PET-MAD and in another. r²SCAN+rVV10 relaxed the lowest few at each charge in the main cell of 108 sites at Γ, and HSE06, which has no dispersion here, relaxed the lowest few of those, and each charge's shape at the next. r²SCAN+rVV10 also tried HSE06's lowest. rev-vdW-DF2 relaxed only r²SCAN+rVV10's lowest, or failing that HSE06's. Each of these three functionals has its own lattice, which is held. Forces were brought under 0.025 eV/Å. The charges from −2 to +2 were tried. The screened hybrid is a single point on HSE06's structure. It is r²SCAN with a share of exact exchange that follows the sheet's calculated screening, from 5% at short range to 100% at long range. Spin–orbit coupling is only in the values that name it, which are single points with any moment along the normal. Each listed charge's lowest state in the main cell was tested by our DFT code's search for lower electronic states. A charged cell is corrected to a lone defect by our own form of the dielectric-slab correction (after Komsa and others, Phys. Rev. X 4, 031044), with r²SCAN+rVV10's static polarisabilities and the far atoms' potentials. VASP 6.6.1 repeated r²SCAN+rVV10's structures as single points.", "lab_check_and_known_error": "This kind missed its lab check for levels, sites and ionisation energies, and passed it for the type of doping. The levels were measured by tunnelling in Mo and W dichalcogenides on substrates, while these sheets are free, and are themselves uncertain by 0.1 to 0.35 eV. With spin–orbit shifts added, HSE06's one-electron levels missed 21 measured depths by 0.30 eV on average (14% of the gap, against a mark of 10%), mostly by being shallower, and ordered 87% of clearly different pairs rightly. Its charge transition levels missed 12 by 0.29 eV (15%), the screened hybrid's by 0.27 (14%), and both ordered only 55% rightly. HSE06 had the measured type of doping in 24 of 26 cases, and the site, shape or spin in 10 of 14, some of them measured on thicker crystals, and two hosts' ionisation energies missed by 3% on average. Before doubtful measurements were set aside those were 25 of 29, 10 of 15 and, for three hosts, 6%. No formation energy was checked against a measurement. In r²SCAN+rVV10, and mostly in Mo and W dichalcogenides, a cell about twice as large moved formation energies and levels by 0.02 eV on average (under 1% of the mean energy or gap), though a shallow carrier's can move by 0.2. In that functional VASP repeated 49 formation energies to 0.02 eV on average (0.7% of their mean size), and 99 levels to under 0.01 eV (0.3% of the gap). In 59 cases from across this kind, a search with three times the starts found an HSE06 state that was over 0.1 eV lower (4% of a typical gap) at 10 of 195 charges, by up to 0.85 eV, though at none in a Mo or W dichalcogenide.", "definitions": "A defect counts as named while its guests stay near their sites and no other atom leaves its own by most of a bond. Other defects of the same atoms, such as swaps, weren't searched in full. Charge transition levels are thermodynamic, between the lowest shapes and spins found at each charge, and include the weakly screened energy of charging a sheet in vacuum. Of the band gaps, only the screened hybrid's and G₀W₀'s have that energy too, so a level just beyond another method's edge (a negative depth) can be inside a free sheet's gap. The screened hybrid's depths can be a few tenths of an eV too large, as its gap is mostly wider than G₀W₀'s and lacks spin–orbit coupling. A substrate or a dielectric would narrow the gap, and make donors and acceptors shallower. A carrier spreads over the cell if its mean weight on the outer half of the atoms is over 60% of that on all. A charge that is only such a carrier isn't counted, and a method that doesn't hold a charge has no value for its levels. A defect that is positive at mid-gap acts as a donor, and one that is negative as an acceptor, while a neutral one may still be a deep trap. There two charges are given where a level lies within 0.1 eV, and a neutral defect's spread carrier counts as given up. The screening length is 2π times the in-plane polarisability. One-electron levels are Kohn–Sham eigenvalues above that method's valence band, aligned by the far atoms with no charge correction. They're among the ten bands on either side of the last filled one, less those that spread over the cell. Without spin or spin–orbit coupling each holds two electrons. HSE06's solid reservoirs have r²SCAN+rVV10's cells, which are scaled to its own minimum unless they hold layers, chains or molecules. In a limit that is rich in one of the host's elements, the monolayer sets the other's, and no further compound is considered. A method in which the monolayer is unstable against its elements has no such limits. Heights count from the bent sheet, and nearest atoms are in Å from the defect's middle, with z along the normal. Moments are Hirshfeld's. A small v is a vacancy.", "notes": ["The functionals differ over magnetic metals, and HSE06 suits them least, so formation energies from metallic Mn are less sure, though the levels don't rest on that. In HSE06, r²SCAN+rVV10 and rev-vdW-DF2 that metal has 4.0, 2.8 and 0.5 μB, and a cohesion of 2.3, 3.3 and 4.0 eV an atom.", "Mn_Mo(+1) has opposed moments in HSE06, which favours them, so it may be a broken-symmetry stand-in for the true spin state. Its largest moment is 3.5 μB there, and 2.9 in r²SCAN+rVV10.", "Mn_Mo(+1) ended with other moments in rev-vdW-DF2 than it started with.", "Mn_Mo(0) has opposed moments in HSE06, which favours them, so it may be a broken-symmetry stand-in for the true spin state. Its largest moment is 3.6 μB there, and 2.9 in r²SCAN+rVV10.", "Mn_Mo(0) ended with other moments in rev-vdW-DF2 than it started with.", "Mn_Mo(-1) has opposed moments in HSE06, which favours them, so it may be a broken-symmetry stand-in for the true spin state. Its largest moment is 3.6 μB there, and 3.0 in r²SCAN+rVV10.", "Mn_Mo(-1) ended with other moments in rev-vdW-DF2 than it started with.", "Mn_Mo(-2) has opposed moments in HSE06, which favours them, so it may be a broken-symmetry stand-in for the true spin state. Its largest moment is 3.7 μB there, and 3.1 in r²SCAN+rVV10.", "At the charge +2, r²SCAN+rVV10 didn't hold a further hole at the defect."], "host_values": {"lattice_constants_Å": {"HSE06": [3.512], "r²SCAN+rVV10": [3.54], "rev-vdW-DF2": [3.538]}, "bonds_in_HSE06_Å": {"Mo–Te": [2.7]}, "band_gap_eV": {"HSE06": 1.57, "screened hybrid": 1.9, "r²SCAN+rVV10": 1.17, "rev-vdW-DF2": 1.11, "r²SCAN+rVV10 with spin–orbit coupling": 1.04, "G₀W₀ from r²SCAN, on HSE06's structure": 1.67}, "valence_band_from_the_vacuum_eV": {"HSE06": -5.22, "screened hybrid": -5.4, "r²SCAN+rVV10": -5.08, "rev-vdW-DF2": -5.08, "r²SCAN+rVV10 with spin–orbit coupling": -4.95}, "static_screening_length_in_r²SCAN+rVV10_Å": 67.6, "carriers_trapped_by_the_perfect_sheet": {"about": "In the same cells and methods, the sheet with no defect was searched for a pair of holes or of electrons that traps itself, from joined atoms and broken bonds, and in HSE06 for a single carrier, from a few distortions. A positive depth means that they are lower trapped than in the band, and a negative one that the state is metastable. No barrier to trapping was calculated, and none of this was checked against a measurement.", "states": [{"carriers": "an electron", "structure_in_HSE06": "No bond is made or broken. The largest moment is 0.78 μB, on Mo.", "transition": "(0/-1)", "below_the_conduction_band_eV": {"HSE06": -0.06, "screened hybrid": 0.02}}, {"carriers": "two electrons", "structure_in_HSE06": "No bond is made or broken. The largest moment is 0.80 μB, on Mo.", "transition": "(0/-2)", "below_the_conduction_band_eV": {"HSE06": -0.33, "screened hybrid": -0.24}}]}, "formation_energy_eV_per_formula_unit": {"HSE06": -1.0, "r²SCAN+rVV10": -0.66, "rev-vdW-DF2": -0.53}}, "formation_energy_when_neutral_eV": {"from α-Mn and bcc Mo": {"HSE06": 1.22, "r²SCAN+rVV10": 0.88, "rev-vdW-DF2": 1.05, "r²SCAN+rVV10 in VASP": 0.89}, "on the two limits": "They are lower bounds, since a guest's own compounds with the host's elements may form first, which can raise them by several eV.", "Mo-rich, with Mn from α-Mn": {"HSE06": 1.22, "r²SCAN+rVV10": 0.88, "rev-vdW-DF2": 1.05}, "Te-rich, with Mn from α-Mn": {"HSE06": 0.22, "r²SCAN+rVV10": 0.22, "rev-vdW-DF2": 0.51}}, "charge_with_the_Fermi_level_at_mid_gap": {"HSE06": "0", "screened hybrid": "0", "r²SCAN+rVV10": "0", "rev-vdW-DF2": "0"}, "charges_stable_within_the_gap": {"HSE06": [1, 0, -1], "screened hybrid": [1, 0, -1]}, "charge_transition_levels": [{"transition": "(+1/0)", "from_the_vacuum_eV": {"HSE06": -4.81, "screened hybrid": -4.76, "r²SCAN+rVV10": -4.83, "rev-vdW-DF2": -4.88, "r²SCAN+rVV10 with spin–orbit coupling": -4.81, "r²SCAN+rVV10 in VASP": -4.83}, "above_the_valence_band_eV": {"HSE06": 0.41, "screened hybrid": 0.64, "r²SCAN+rVV10": 0.25, "rev-vdW-DF2": 0.2, "r²SCAN+rVV10 with spin–orbit coupling": 0.14}, "below_the_conduction_band_eV": {"HSE06": 1.16, "screened hybrid": 1.26, "r²SCAN+rVV10": 0.93, "rev-vdW-DF2": 0.9, "r²SCAN+rVV10 with spin–orbit coupling": 0.9}}, {"transition": "(0/-1)", "from_the_vacuum_eV": {"HSE06": -4.27, "screened hybrid": -4.21, "r²SCAN+rVV10": -4.23, "rev-vdW-DF2": -4.15, "r²SCAN+rVV10 with spin–orbit coupling": -4.21}, "above_the_valence_band_eV": {"HSE06": 0.94, "screened hybrid": 1.19, "r²SCAN+rVV10": 0.84, "rev-vdW-DF2": 0.93, "r²SCAN+rVV10 with spin–orbit coupling": 0.74}, "below_the_conduction_band_eV": {"HSE06": 0.63, "screened hybrid": 0.71, "r²SCAN+rVV10": 0.33, "rev-vdW-DF2": 0.18, "r²SCAN+rVV10 with spin–orbit coupling": 0.3}}, {"transition": "(-1/-2)", "from_the_vacuum_eV": {"HSE06": -3.52, "screened hybrid": -3.45, "r²SCAN+rVV10": -3.49, "rev-vdW-DF2": -3.43, "r²SCAN+rVV10 with spin–orbit coupling": -3.47}, "above_the_valence_band_eV": {"HSE06": 1.69, "screened hybrid": 1.95, "r²SCAN+rVV10": 1.59, "rev-vdW-DF2": 1.65, "r²SCAN+rVV10 with spin–orbit coupling": 1.47}, "below_the_conduction_band_eV": {"HSE06": -0.12, "screened hybrid": -0.05, "r²SCAN+rVV10": -0.42, "rev-vdW-DF2": -0.54, "r²SCAN+rVV10 with spin–orbit coupling": -0.44}, "notes_on_the_results": {"caution": ["In HSE06 and the screened hybrid the perfect sheet's own level for trapped electrons is deeper than this one or within 0.2 eV of it, so in this step the defect holds them little better, if at all."]}}], "agreement_of_the_methods": "HSE06, r²SCAN+rVV10 and rev-vdW-DF2 agree on the sign of the formation energy from the elements, and span 0.34 eV, or 28% of the largest. HSE06, screened hybrid, r²SCAN+rVV10 and rev-vdW-DF2 agree on its charge at mid-gap. From the vacuum, the 4 functionals' (+1/0) levels span 0.12 eV, or 8% of HSE06's gap. From the vacuum, the 4 functionals' (0/-1) levels span 0.12 eV, or 8% of HSE06's gap. From the vacuum, the 4 functionals' (-1/-2) levels span 0.09 eV, or 6% of HSE06's gap.", "states": [{"charge": 1, "method": "HSE06", "net_spin_μB": 0, "structure": "One Mn lies on a site of Mo, with 6 Te at 2.69 Å.", "largest_moments_μB": ["Mn 3.55", "Mo -0.46", "Mo -0.46", "Mo -0.46", "Mo -0.46", "Mo -0.46", "Mo -0.46"], "Bader_charges_e": ["Mn +0.76"], "one_electron_levels_in_the_gap_eV": {"HSE06": ["1.05 (×3): up, empty, 67% on Mo, 29% on Te", "1.21 (×2): up, empty, 72% on Te, 15% on Mn, 13% on Mo", "1.21: down, empty, 76% on Mo, 24% on Te", "1.55 (×2): down, empty, 60% on Mo, 39% on Te"], "r²SCAN+rVV10 with spin–orbit coupling": ["0.48: empty", "0.58 (×2): empty", "0.85: empty", "0.96 (×2): empty"]}, "charge_correction_eV": 0.64, "nearest_atoms": ["Mn 0.00 0.00 0.00", "Te 0.00 2.06 1.73", "Te 0.00 2.06 -1.73", "Te 1.78 -1.03 -1.73", "Te -1.79 -1.03 1.73", "Te -1.79 -1.03 -1.73", "Te 1.78 -1.03 1.73", "Mo 1.81 -3.13 0.00", "Mo 3.61 0.00 0.00", "Mo -1.81 -3.13 0.00", "Mo -1.81 3.13 0.00", "Mo 1.81 3.13 0.00", "Mo -3.61 0.00 0.00"], "next_states_found": [{"higher_by_eV": {"HSE06": 0.21}, "net_spin_μB": 2, "structure": "One Mn lies 0.16 Å sideways from a site of Mo, with 6 Te at 2.65 (×2) and 2.72 (×4) Å and 2 Mo at 3.47 Å. Its moments are opposed (a broken-symmetry state), so this isn't a true gap between multiplets."}, {"higher_by_eV": {"HSE06": 0.43}, "net_spin_μB": 4, "structure": "One Mn lies 0.17 Å sideways from a site of Mo, with 6 Te at 2.67 (×4) and 2.76 (×2) Å and 2 Mo at 3.48 Å. Its moments are opposed (a broken-symmetry state), so this isn't a true gap between multiplets."}]}, {"charge": 0, "method": "HSE06", "net_spin_μB": 1, "structure": "One Mn lies 0.11 Å sideways from a site of Mo, with 6 Te at 2.67 (×2), 2.69 (×2) and 2.71 (×2) Å and 1 Mo at 3.52 Å.", "largest_moments_μB": ["Mn 3.57", "Mo 0.70", "Mo -0.59", "Mo -0.50", "Mo -0.47", "Mo -0.44", "Mo -0.43"], "Bader_charges_e": ["Mn +0.77"], "one_electron_levels_in_the_gap_eV": {"HSE06": ["0.26: up, filled, 65% on Mo, 32% on Te", "1.08: up, empty, 68% on Mo, 28% on Te", "1.18: up, empty, 62% on Mo, 34% on Te", "1.26: up, empty, 70% on Te, 16% on Mn, 13% on Mo", "1.33: up, empty, 73% on Te, 14% on Mn, 13% on Mo", "0.14: down, filled, 67% on Mo, 30% on Te", "1.32: down, empty, 74% on Mo, 26% on Te"], "r²SCAN+rVV10 with spin–orbit coupling": ["0.10: filled", "0.26: filled", "0.60: empty", "0.71: empty", "0.94: empty"]}, "nearest_atoms": ["Mn 0.00 0.00 0.00", "Te 0.11 2.11 -1.70", "Te 0.11 2.11 1.70", "Te -1.75 -0.98 1.76", "Te -1.75 -0.98 -1.76", "Te 1.85 -0.92 -1.72", "Te 1.85 -0.92 1.72", "Mo -1.77 -3.04 0.00", "Mo -3.54 0.07 0.00", "Mo 1.90 -3.03 0.00", "Mo -1.71 3.21 0.00", "Mo 3.72 0.09 0.00", "Mo 1.90 3.27 0.00"], "next_states_found": [{"higher_by_eV": {"HSE06": 0.12}, "net_spin_μB": 3, "structure": "One Mn lies 0.15 Å sideways from a site of Mo, with 6 Te at 2.64 (×2) and 2.72 (×4) Å and 2 Mo at 3.46 Å. Its moments are opposed (a broken-symmetry state), so this isn't a true gap between multiplets."}, {"higher_by_eV": {"HSE06": 0.32}, "net_spin_μB": 5, "structure": "One Mn lies 0.17 Å sideways from a site of Mo, with 6 Te at 2.66 (×2), 2.68 (×2) and 2.76 (×2) Å and 2 Mo at 3.45 and 3.49 Å. Its moments are opposed (a broken-symmetry state), so this isn't a true gap between multiplets."}]}, {"charge": -1, "method": "HSE06", "net_spin_μB": 2, "structure": "One Mn lies 0.19 Å sideways from a site of Mo, with 6 Te at 2.66 (×4) and 2.74 (×2) Å and 2 Mo at 3.47 Å.", "largest_moments_μB": ["Mn 3.60", "Mo 0.71", "Mo 0.71", "Mo -0.64", "Mo -0.64", "Mo -0.39", "Mo -0.39"], "Bader_charges_e": ["Mn +0.78"], "one_electron_levels_in_the_gap_eV": {"HSE06": ["0.18: up, filled, 66% on Mo, 32% on Te", "0.38: up, filled, 66% on Mo, 30% on Te", "1.21: up, empty, 61% on Mo, 34% on Te, 5% on Mn", "1.39 (×2): up, empty, 72% on Te, 15% on Mn, 13% on Mo", "0.08: down, filled, 71% on Mo, 27% on Te", "0.21: down, filled, 66% on Mo, 31% on Te", "1.51: down, empty, 68% on Mo, 31% on Te"], "r²SCAN+rVV10 with spin–orbit coupling": ["0.04: filled", "0.16: filled", "0.32 (×2): filled", "0.79: empty"]}, "charge_correction_eV": 0.64, "nearest_atoms": ["Mn 0.00 0.00 0.00", "Te 0.00 2.18 1.66", "Te 0.00 2.18 -1.66", "Te 1.81 -0.85 1.75", "Te 1.81 -0.85 -1.75", "Te -1.82 -0.85 1.75", "Te -1.82 -0.85 -1.75", "Mo 1.86 -2.93 0.00", "Mo -1.86 -2.93 0.00", "Mo 3.66 0.15 0.00", "Mo -3.66 0.15 0.00", "Mo -1.81 3.39 0.00", "Mo 1.81 3.39 0.00"], "next_states_found": [{"higher_by_eV": {"HSE06": 0.05}, "net_spin_μB": 4, "structure": "One Mn lies 0.18 Å sideways from a site of Mo, with 6 Te at 2.63 (×2) and 2.73 (×4) Å and 2 Mo at 3.48 Å. Its moments are opposed (a broken-symmetry state), so this isn't a true gap between multiplets."}, {"higher_by_eV": {"HSE06": 0.2}, "net_spin_μB": 0, "structure": "One Mn lies 0.14 Å sideways from a site of Mo, with 6 Te at 2.67 (×4) and 2.74 (×2) Å. Its moments are opposed (a broken-symmetry state), so this isn't a true gap between multiplets."}]}, {"charge": -2, "method": "HSE06", "net_spin_μB": 3, "structure": "One Mn lies on a site of Mo, with 6 Te at 2.68 Å.", "largest_moments_μB": ["Mn 3.67", "Mo 0.70", "Mo 0.69", "Mo 0.69", "Mo -0.62", "Mo -0.62", "Mo -0.62"], "Bader_charges_e": ["Mn +0.82"], "one_electron_levels_in_the_gap_eV": {"HSE06": ["0.22: up, filled, 69% on Mo, 29% on Te", "0.51 (×2): up, filled, 59% on Mo, 37% on Te", "1.49 (×2): up, empty, 71% on Te, 15% on Mn, 13% on Mo", "0.13: down, filled, 65% on Mo, 32% on Te", "0.30 (×2): down, filled, 65% on Mo, 31% on Te"], "r²SCAN+rVV10 with spin–orbit coupling": ["0.18 (×2): filled", "0.29: filled", "0.35: filled", "0.55 (×2): filled"]}, "charge_correction_eV": 2.59, "nearest_atoms": ["Mn 0.00 0.00 0.00", "Te 0.01 2.07 -1.70", "Te 0.01 2.08 1.70", "Te 1.79 -1.05 -1.70", "Te -1.80 -1.02 -1.70", "Te 1.79 -1.05 1.70", "Te -1.80 -1.03 1.70", "Mo -1.87 -3.16 0.00", "Mo 3.67 -0.04 0.00", "Mo -1.80 3.20 0.00", "Mo 1.88 -3.18 0.00", "Mo 1.82 3.22 0.00", "Mo -3.70 -0.04 0.00"], "next_states_found": [{"higher_by_eV": {"HSE06": 0.17}, "net_spin_μB": 1, "structure": "One Mn lies on a site of Mo, with 6 Te at 2.69 (×4) and 2.70 (×2) Å. Its moments are opposed (a broken-symmetry state), so this isn't a true gap between multiplets."}, {"higher_by_eV": {"HSE06": 0.25}, "net_spin_μB": 5, "structure": "One Mn lies 0.24 Å sideways from a site of Mo, with 6 Te at 2.65 (×2), 2.70 (×2), 2.90 and 2.94 Å and 2 Mo at 3.40 and 3.49 Å. Its moments are opposed (a broken-symmetry state), so this isn't a true gap between multiplets."}]}], "lowest_neutral_shapes_of_the_search": [{"method": "r²SCAN+rVV10, roughly, in the small cell", "above_the_lowest_eV": 0.0, "net_spin_μB": 1, "structure": "One Mn lies 0.13 Å sideways from a site of Mo, with 6 Te at 2.64 (×2) and 2.67 (×4) Å and 2 Mo at 3.49 Å."}, {"method": "r²SCAN+rVV10, roughly, in the small cell", "above_the_lowest_eV": 0.6, "net_spin_μB": 5, "structure": "One Mn lies 0.13 Å sideways from a site of Mo, with 6 Te at 2.65 (×4) and 2.72 (×2) Å and 2 Mo at 3.51 Å."}], "run_times": ["r²SCAN+rVV10 single point in our DFT code (36 atoms): 14 s on 4 vCPUs (AMD EPYC).", "r²SCAN+rVV10 rough relaxations of the search, up to eight in turn, in our DFT code, 22 runs (36 atoms): 55 to 1,928 s each on 4 vCPUs (AMD EPYC, Intel Xeon).", "relaxations with a learned potential, and not DFT (36 atoms): 7 s on one shared H100.", "relaxations with the learned potential PET-MAD, and not DFT (36 atoms): 43 s on 16 vCPUs (Intel Xeon).", "r²SCAN+rVV10 single point in our DFT code, 6 runs (108 atoms): 43 to 294 s each on 16 vCPUs (AMD EPYC).", "r²SCAN+rVV10 relaxation in our DFT code, 18 runs (108 atoms): 159 to 1,251 s each on 16 vCPUs (AMD EPYC, Intel Xeon).", "HSE06 single point in our DFT code (108 atoms): 14 s on one H100.", "HSE06 relaxation in our DFT code, 10 runs (108 atoms): 434 to 1,369 s each on 16 vCPUs (AMD EPYC).", "HSE06 relaxation in our DFT code, 11 runs (108 atoms): 13 to 34 s each on one H200.", "HSE06 relaxation in our DFT code (108 atoms): 34 s on one H100.", "HSE06 search for a lower electronic state in our DFT code, 4 runs (108 atoms): 53 to 340 s each on one H200.", "r²SCAN+rVV10 search for a lower electronic state in our DFT code, 4 runs (108 atoms): 474 to 859 s each on 16 vCPUs (AMD EPYC).", "screened hybrid single point in our DFT code (108 atoms): 31 s on one H200.", "screened hybrid single point with a search for a lower electronic state in our DFT code, 4 runs (108 atoms): 129 to 155 s each on one H200.", "rev-vdW-DF2 single point in our DFT code (108 atoms): 26 s on 16 vCPUs (AMD EPYC).", "rev-vdW-DF2 relaxation with a search for a lower electronic state in our DFT code, 4 runs (108 atoms): 256 to 427 s each on 16 vCPUs (AMD EPYC).", "r²SCAN+rVV10 spin–orbit single point in our DFT code (108 atoms): 15 s on one H200.", "r²SCAN+rVV10 spin–orbit single point with a search for a lower electronic state in our DFT code, 4 runs (108 atoms): 50 to 72 s each on one H200."]}